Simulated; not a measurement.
{"formula": "BaTi(BO3)2", "space_group": "R-3", "property": "point defect", "of": {"defect": "Sm on Ba's site"}, "method": {"name": "r²SCAN supercell at one k-point, searched from several starting structures in PBEsol, relaxed in VASP, given its energies by single points in our DFT code, corrected for its size, and set against HSE06's band edges, with the 4f electrons of Sm held in the core, as many as Sm³⁺ has", "program": "VASP 6.6.1 for the supercells' structures, with our DFT code for their energies, our DFT code for the band edges and the permittivity, and pydefect 0.10.1 for the correction", "known_error": "This sort of defect wasn't checked systematically, but donors' levels deeper than 0.1 eV were 0.4 eV from measured ones on average, and anion vacancies' 0.6 eV; any level at which the 4f shell of Sm gains or loses an electron is missing, and so is any charge that needs one; formation energies were 0.5 eV off for Schottky and Frenkel pairs, nearly all in halides, and a like calculation of neutral oxygen vacancies was 0.8 eV off. All those tests but the oxygen vacancies' had VASP's energies for the supercells, and not our DFT code's. The cells weren't relaxed again in our DFT code, which would usually change the energies only slightly. A capture's relaxation and emission peak are more sensitive to that."}, "notes": ["Charges from +1 to −1 were calculated, in a supercell of 80 atoms whose images lie 10.1 Å apart. There, at one mean-value k-point, away from Γ, VASP relaxed eleven defect structures with PBEsol, and then, with r²SCAN, the best at each charge that the defect held. A relaxation stops, often at its first step in the second functional, once it is predicted to gain under 4 meV more in the first or 8 meV in the second, and that gain is counted. One that runs out of steps may have up to 50 meV left. The size correction (after Kumagai and Oba) uses a static permittivity of 15.0 to 17.6 by axis.", "Only the nearest neighbours are listed, so longer bonds may be left out. In such a compound of Ti, HSE06's gap may be too wide as well as too narrow, and the levels' depths err with it. The edges' error also passes into the formation energies of charged states, and of those with a shallow or localised carrier.", "The remaining notes are on the crystal's structure and ground state.", "The gap in r²SCAN is typically 20 to 30% too narrow, by our tests."], "caution": "Some of these results are doubtful; see the notes after them.", "values": {"host_band_gap_eV": 4.24, "stable_charges": [1, 0], "further_charges_may_be_stable": true, "transition_levels": [{"charges": "+1/0", "above_valence_band_eV": 3.31, "below_conduction_band_eV": 0.93, "kind": "electron localised at the defect"}], "formation_energy_with_fermi_level_at_valence_band_top_eV": {"+1": -2.19, "0": 1.12}, "formation_energy_with_fermi_level_in_mid_gap_eV": -0.07, "growth_for_these_energies": {"favours_the_defect": "most", "chemical_potentials_from_elements_at_0_K_eV": {"Sm": -4.11, "Ba": -3.29}, "in_equilibrium_with": ["solid BaB₄O₇ from the Materials Project", "solid TiB₂ from the Materials Project", "solid SmBO₃ (structure by analogy)", "solid Ba₃Ti₂₀O₄₀ from the Materials Project"]}, "unpaired_electrons_outside_4f_shells": {"+1": 0, "0": 1}, "capture_of_a_carrier": {"charge_before": 0, "captures": "hole", "zero_phonon_line_eV": 3.31, "relaxation_energy_eV": 0.97, "mean_phonon_energy_meV": 92, "huang_rhys_factor": null, "classical_barrier_to_nonradiative_capture_eV": 1.41, "emission_peak_if_radiative_eV": 2.34, "emission_width_at_300_K_eV": 0.72}}, "structure": {"cell": {"a": 5.039, "c": 16.418}, "sites": [["Ba", "3a", 0, 0, 0], ["Ti", "3b", 0, 0, 0.5], ["B", "6c", 0, 0, 0.2339], ["O", "18f", 0.0239, 0.4671, 0.9035]], "relaxed_in": "r²SCAN", "starting_structure": "a measured one from the Crystallography Open Database"}, "ground_state": {"method": "r²SCAN", "program": "our DFT code", "energy_above_hull_meV_per_atom": 0, "magnetic_order": "none"}, "notes_on_the_results": {"notes": ["The perfect crystal gains by a distortion that a defect or a carrier set off in another calculation, so it is probably unstable at 0 K, and these numbers are for the undistorted form.", "Aligned by the mean electrostatic potential, HSE06's valence-band top lies 0.79 eV below r²SCAN's, and its conduction-band bottom 0.56 eV above r²SCAN's, whose gap is 2.89 eV with the supercell's settings. Unless it is said below, a deep level stays put while those edges move, so its depth changes by that edge's shift.", "The formation energies and levels are from single points in our DFT code with r²SCAN, at the same k-point, on the structures that VASP relaxed: the perfect cell's and the defect's at a charge of +1, and also as the trapped electron distorts it. The elements' energies are our DFT code's too, as the chemical potentials are. The structures, the spins, the orbitals that decide which states count and the relaxation that follows a capture are VASP's. So are r²SCAN's own gap and band edges above, and the energy by which the perfect crystal traps a carrier, which therefore compares only roughly with the energies here. Our DFT code holds the 4f electrons of Sm in the core too, with an f projector that was set by agreement with VASP.", "At the level (+1/0) the electron is localised on a single Ti (one with 6 O neighbours). Its energy is taken from the orbital that it fills, in the distorted cell with that orbital empty, since r²SCAN would spread it out, and moves with the conduction-band bottom from r²SCAN to HSE06. It isn't known whether the defect can turn negative, since no starting structure put a second electron into the first one's distortion.", "At a charge of +1, it has 9 O at 2.42 to 3.16 Å and 6 B at 2.98 to 3.50 Å, where Ba had 12 O at 2.79 to 3.17 Å and 6 B at 3.34 Å (of which 3 O are now 3.43 to 3.55 Å away), and lies 0.3 Å off the site. At a charge of 0 the defect has the localised electron. 88% of its orbital is on one Ti. The Ti's 6 bonds to O, of 1.93 to 2.06 Å, lengthen by between 0.02 and 0.16 Å.", "At a charge of 0 the defect can capture a hole from the valence-band top, which frees 3.31 eV. The atoms then move, by 6.1 amu^½ Å in mass-weighted distance, and give 0.97 eV to phonons, so the emission peaks at 2.34 eV. Of that relaxation, 0.31 eV is the correction for the cell's size, mostly for the ions' polarisation beyond it. The motion and its forces are only those within the cell. By the forces that set off that motion, the phonons' mean energy is 92 meV, and so the Huang–Rhys factor is 11. That makes the band 0.70 eV wide at half its height in the cold, and 0.72 eV at 300 K. The two states' parabolas cross 1.4 eV up, which is the classical barrier to capture without light. Any error in HSE06's gap passes into these energies. Stiff modes rule the phonons' mean energy, and far softer ones the atoms' motion, so that Huang–Rhys factor can't be trusted. This isn't the light of a transition within Sm's own d or f shells, which wasn't calculated. The hole is taken from its band's edge, though by this method it first traps itself in this crystal, by 0.59 eV, which would lower the zero-phonon line by as much. In our tests in GaN, this method's emission peaks were 0.15 to 0.9 eV too low.", "The 4f electrons of Sm are held in the core, so any band edge, level or trapping that they would bring is left out. At a charge of −1 the extra electrons spread widely from each of the search's usual starting structures that settled in PBEsol, whose conduction band lies too low. So four distorted starting structures were relaxed again at a k-point where that band lies 0.14 eV higher. None gave a settled structure with those electrons localised in the gap. A DX centre isn't ruled out.", "By this method an electron also traps itself in the perfect crystal, by 0.65 eV, so no more than the rest of its depth binds it to the defect.", "O₂ is taken as no richer than at 1000 K and 1 bar, and all else is at 0 K. With the Fermi level less than 2.19 eV above the valence-band top its energy is below zero, so it would form until it had pushed the Fermi level back."]}, "run_times": {"this_property": ["Our DFT code, r²SCAN single point, 2 runs: 4 s (10 atoms, 81 k-points) and 33 s (80 atoms, 1 k-point) on 4 vCPUs (Intel Xeon).", "Our DFT code, r²SCAN single point, 2 runs (80 atoms, 1 k-point, charged cell): 24 to 25 s each on 16 vCPUs (Intel Xeon).", "Our DFT code, HSE06 single point with band energies (10 atoms, 81 k-points, bands at 1 k-point): 4.9 min on 16 vCPUs (AMD EPYC).", "Our DFT code, r²SCAN single point with band energies (10 atoms, 196 k-points, bands at 4 k-points): 7 s on 4 vCPUs (AMD EPYC).", "Our DFT code, r²SCAN DFPT Γ-point phonons, permittivity and Born charges with their ground state (10 atoms, 162 k-points, further k-points of its own for the field's response): 4 s on one H100 GPU.", "pydefect, finite-size charge corrections, 20 runs: 2 to 4 s each on 4 vCPUs (AMD EPYC), summing to 43 s.", "Our DFT code, r²SCAN single point with band energies (10 atoms, 196 k-points, bands at 18 k-points): 24 s on 4 vCPUs (Intel Xeon).", "Its runs, timed or not, include those on the perfect crystal, and any on an element, but not those behind its hull of competing phases."]}}